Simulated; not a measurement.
{"formula": "RhInSn", "space_group": "F-43m", "property": "band gap", "method": {"name": "HSE06, without phonons or spin–orbit coupling", "program": "dft", "known_error": "In our tests HSE06 closed several narrow gaps, of up to 0.3 eV, and an optical one of 0.75 eV. A zero can also be false where the real crystal has a lower symmetry."}, "structure": {"cell": {"a": 6.317}, "sites": [["Rh", "4a", 0, 0, 0], ["In", "4c", 0.25, 0.25, 0.25], ["Sn", "4d", 0.75, 0.75, 0.75]], "relaxed_in": "r²SCAN", "starting_structure": "a calculated one from the Open Quantum Materials Database"}, "values": {"band_gap_eV": 0.0, "band_gap_with_spin_orbit_eV": null}, "ground_state": {"method": "r²SCAN", "program": "dft", "energy_above_hull_meV_per_atom": 50, "band_gap_eV": 0.0, "band_gap_with_spin_orbit_eV": 0.0, "magnetic_order": "none"}, "notes_on_the_results": {"notes": ["HSE06 with spin–orbit coupling wasn't run, since so plain a metal would have no gap with it either."]}, "run_times": {"this_property": ["HSE06 single point with band energies (3 atoms, 6×6×6 k-mesh, bands at 1 k-point): 10 s on 16 vCPUs (AMD EPYC)."]}}